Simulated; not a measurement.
{"formula": "YRhAgAu", "space_group": "Pmmm", "property": "Mössbauer parameters", "of": {"nucleus": "197Au"}, "method": {"name": "r²SCAN", "program": "dft", "known_error": "Those of linear gold(I) were 11 to 38% too small, and those of square-planar gold(III) up to 1.9 mm/s off, most of all where the measured one is near zero."}, "notes": ["Spin–orbit coupling is left out, which can move the gradients at and beside Au. In our tests it moved some heavy elements' by next to nothing, and Bi's in Bi₂Se₃ by over half.", "The line was fitted to shifts from −1.47 to +2.45 mm/s, so one outside that range may be further off."], "values": {"sites": {"Au": {"isomer_shift_mm_per_s": null, "quadrupole_splitting_mm_per_s": 1.79, "Vzz_1e21_V_per_m2": 15.5, "asymmetry": 0.75, "Vzz_axis": "along a"}}}, "structure": {"cell": {"a": 4.002, "b": 4.095, "c": 4.428}, "sites": [["Y", "1a", 0, 0, 0], ["Rh", "1f", 0.5, 0.5, 0], ["Ag", "1g", 0, 0.5, 0.5], ["Au", "1d", 0.5, 0, 0.5]], "relaxed_in": "r²SCAN", "starting_structure": "a calculated one from the Alexandria database"}, "ground_state": {"method": "r²SCAN", "program": "dft", "energy_above_hull_meV_per_atom": 58, "magnetic_order": "none"}, "notes_on_the_results": {"notes": ["The parameters are for atoms at rest. Velocities are for the γ ray of 77.3 keV. The splitting has the sign of eQVzz, for the ground level's tabulated quadrupole moment Q of +547 mb (Stone, IAEA, INDC(NDS)-0833, 2021).", "At Au the isomer shift comes out as +3.83 mm/s.", "By Löwdin's projections in the DFT code, Au's d orbitals hold 9.63 electrons, and dxy + dx²−y² − (dxz + dyz)/2 − dz² is +0.01, with z along the axis of Vzz. These counts move charge from anions to cations, so they compare only between sites with like neighbours, and to about 0.03 electron. A positive imbalance makes Vzz more positive, but uneven p orbitals, which aren't counted, often outweigh it.", "The isomer shift is against a source in Pt, from the density at the nucleus by a straight line that is fitted to the measured shifts of 12 sites. It misses those by nearly a fifth of their range, so the shift isn't given as a value."]}, "run_times": {"this_property": ["r²SCAN single point with electric field gradients (4 atoms, 13,680 k-points): 2.5 min on 4 vCPUs (Intel Xeon).", "r²SCAN single point with electric field gradients on a coarser k-mesh as a check (4 atoms, 5,096 k-points): 98 s on 4 vCPUs (Intel Xeon).", "r²SCAN single point (4 atoms, 2,904 k-points): 31 s on 4 vCPUs (AMD EPYC).", "Together these used 18 vCPU-minutes."]}}